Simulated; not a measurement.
{"material": "amorphous Sb₂₉Ge₉Te₆₂", "family": "selector and phase-change alloys", "design": {"base": "Te", "second": "Sb", "second_percent": 29, "third": "Ge", "third_percent": 9, "fourth": null, "fourth_percent": 0}, "nominal_atomic_percent": {"Ge": 9.0, "Sb": 29.0, "Te": 62.0}, "method": "One cell of this glass, which learned potentials quenched from the melt and DFT then relaxed. One cell's values scatter about the glass's. The melts were cooled under a load, which was chosen to bring six trial glasses near their measured densities. So fast a quench leaves more disorder than a real glass has, and the composition may really crystallise or unmix. VASP then calculated the cells in r²SCAN+rVV10 at one k-point, without spin. A cell counts as relaxed if no force is over 0.15 eV/Å. A learned potential proposes how the ions follow a strain or a field, and directions in which it slides are pinned. That can leave one cell's modulus a fifth too high. The moduli are Voigt's averages, an upper bound. Neighbours are counted within 0.4 Å of the sum of their covalent radii but not across four-membered rings, and their means are over the atoms. The mean bond length averages each kind of bond's median. The formation energy is from the elements' crystals and molecules, whose runs had their own cutoff and k-meshes, with no correction. The electrons' responses are plain r²SCAN's. The spectrum is of independent electrons on a finer mesh, with the empty bands raised by HSE06's shift. Tauc's line is fitted where α is 100,000 to 400,000 per cm. The index is at 1550 nm, from that spectrum alone. The index leaves out the defects' absorption, below the Tauc gap or under 0.25 eV in r²SCAN. A nearly gapless cell's index can be a fifth from the others'.", "check_against_measurements": {"summary": "Against measurements on chalcogenide films and glasses, this method's mean error, and its root-mean-square error in a change, were: density 3% low and 4% (32 cases, and 1 with no value); Young's modulus 14% low and 20% (32 cases); index 7% high and 11% (18 cases); dielectric constant κ 4% high and 24% (8 cases, and 2 with no value); Tauc gap 22% low and 29% (27 cases). Over amorphous materials of all sorts, they were 1% high and 2% for 50 bond lengths, and 1% high and 13% for 53 coordination numbers. Between like materials the Tauc gap did no better than predicting no change. There were too few cases to judge dielectric constant κ. No formation energy or thermal conductivity was compared.", "properties": {"density": {"bar": "met", "least_change_taken_as_resolved": "10%"}, "Young's modulus": {"bar": "missed, with an error in a change of 20%, against a bar of 13% and 44% for predicting no change", "least_change_taken_as_resolved": "22%"}, "refractive index": {"bar": "missed, with an error in a change of 11%, against a bar of 3.5% and 22% for predicting no change", "least_change_taken_as_resolved": "13%"}, "mean bond length": {"bar": "missed, with an error in a change of 2.7% among films, against a bar of 2% and 22% for predicting no change", "least_change_taken_as_resolved": "4%"}, "mean coordination number": {"bar": "missed, with an error in a change of 13% (15% among films), against a bar of 10% and 69% for predicting no change", "least_change_taken_as_resolved": "17%"}}, "failed": {"Tauc gap, between like materials": "an error in a change of 29%, against a bar of 9% and 24% for predicting no change"}}, "atoms_in_the_cell": {"Ge": 9, "Sb": 30, "Te": 64}, "density_g_per_cm3": 5.729, "youngs_modulus_gpa": 20.857, "mean_coordination": 2.602, "mean_bond_length_angstrom": 2.844, "formation_energy_ev_per_atom": 0.02, "bulk_modulus_gpa": 18.055, "shear_modulus_gpa": 7.976, "failures": [], "structure_from_the_learned_potential": {"cubic_cell_side_angstrom": 15.1, "positions_angstrom": {"Ge": [[14.007, 11.053, 4.298], [4.018, 10.225, 6.048], [12.033, 6.92, 8.872], [12.03, 10.444, 1.663], [6.824, 10.013, 12.304], [14.731, 14.584, 10.624], [4.755, 6.04, 10.463], [1.254, 4.567, 14.208], [5.75, 2.09, 9.965]], "Sb": [[9.381, 0.201, 6.341], [10.892, 14.05, 9.822], [2.699, 10.078, 2.402], [6.78, 11.798, 8.304], [12.834, 14.184, 2.591], [6.929, 9.09, 3.812], [2.568, 9.584, 13.332], [5.645, 13.597, 0.172], [12.115, 14.615, 13.588], [6.094, 1.168, 4.451], [10.612, 6.236, 0.176], [8.723, 12.885, 2.999], [1.893, 13.393, 3.804], [10.288, 1.487, 14.744], [14.103, 14.12, 6.968], [2.263, 3.598, 8.197], [9.954, 3.566, 8.327], [13.932, 7.361, 0.507], [2.804, 0.985, 12.806], [6.841, 13.707, 10.537], [13.354, 2.929, 1.561], [5.402, 2.668, 0.431], [2.312, 2.278, 3.751], [7.049, 5.976, 12.982], [14.27, 6.468, 7.455], [10.51, 7.762, 3.947], [2.64, 9.009, 9.161], [6.247, 4.736, 6.655], [9.662, 9.38, 9.799], [12.676, 2.566, 5.046]], "Te": [[15.004, 9.059, 8.485], [3.233, 0.19, 5.524], [12.724, 9.555, 14.317], [7.663, 5.132, 9.061], [1.921, 8.713, 5.274], [7.937, 6.449, 4.067], [9.719, 8.775, 1.412], [14.908, 0.339, 4.369], [8.449, 2.745, 5.239], [11.412, 4.844, 10.397], [12.384, 8.892, 10.559], [10.073, 7.787, 7.419], [7.954, 5.198, 0.455], [13.504, 12.506, 9.634], [9.35, 10.593, 4.713], [9.39, 10.099, 12.845], [4.65, 7.891, 2.183], [9.505, 7.232, 12.169], [11.322, 4.906, 6.134], [3.821, 12.161, 7.808], [5.391, 12.137, 12.567], [9.74, 13.335, 12.297], [3.825, 5.034, 14.4], [0.085, 10.446, 12.398], [8.475, 0.677, 9.005], [0.602, 4.499, 1.637], [3.794, 6.035, 7.871], [6.391, 9.311, 9.833], [0.874, 11.776, 5.961], [0.471, 2.551, 12.833], [15.032, 4.696, 9.469], [1.114, 0.384, 8.695], [2.101, 11.384, 10.573], [2.422, 7.232, 11.339], [10.833, 1.123, 3.339], [14.523, 6.17, 13.111], [7.101, 13.698, 5.639], [7.242, 0.528, 1.826], [5.803, 8.337, 13.964], [7.168, 11.423, 1.132], [4.642, 11.682, 3.953], [4.842, 3.699, 3.312], [3.23, 0.859, 0.58], [1.101, 4.181, 5.453], [5.099, 2.252, 7.295], [14.356, 0.469, 0.478], [1.635, 7.974, 0.474], [11.343, 5.248, 2.7], [8.852, 2.387, 12.458], [14.805, 11.8, 1.939], [1.033, 13.844, 12.751], [4.311, 14.832, 9.913], [9.862, 11.82, 8.246], [13.617, 8.523, 4.011], [12.373, 1.338, 7.561], [12.769, 1.147, 11.27], [3.057, 11.978, 0.249], [3.168, 6.453, 4.122], [6.028, 8.625, 6.436], [12.062, 12.52, 5.239], [12.11, 3.595, 14.16], [3.668, 3.603, 10.882], [6.45, 1.161, 13.04], [10.808, 12.775, 0.82]]}}, "structure_relaxed_by_dft": {"cubic_cell_side_angstrom": 15.348, "positions_angstrom": {"Ge": [[14.34, 11.12, 4.441], [4.17, 10.403, 5.982], [12.114, 7.008, 9.121], [12.403, 10.361, 1.937], [7.023, 10.163, 12.499], [14.914, 14.783, 10.924], [4.603, 6.25, 10.619], [1.459, 4.515, 14.456], [5.792, 2.258, 9.704]], "Sb": [[9.342, 0.198, 6.641], [11.159, 14.51, 10.004], [2.651, 10.299, 2.316], [6.902, 12.162, 8.483], [13.055, 14.254, 2.652], [7.217, 8.77, 3.848], [2.542, 9.628, 13.401], [5.743, 13.644, 0.135], [12.071, 14.843, 13.837], [6.183, 1.202, 4.471], [10.6, 6.567, 0.131], [8.985, 13.252, 2.832], [2.056, 13.594, 4.111], [10.413, 1.6, 15.034], [14.233, 14.586, 7.222], [2.153, 3.651, 8.273], [9.641, 3.885, 8.091], [14.517, 7.255, 0.801], [2.928, 0.913, 12.883], [6.977, 14.142, 10.754], [13.704, 2.709, 1.602], [5.542, 2.706, 0.287], [2.287, 2.151, 3.909], [7.119, 6.081, 13.186], [14.305, 6.597, 7.615], [10.83, 7.373, 4.203], [2.271, 9.242, 9.283], [5.861, 5.447, 6.623], [10.035, 9.872, 10.022], [12.96, 2.573, 5.031]], "Te": [[14.92, 9.309, 8.551], [3.329, 0.189, 5.802], [13.102, 9.323, 14.845], [7.562, 5.64, 8.905], [2.081, 8.901, 5.275], [8.159, 6.166, 4.244], [9.994, 8.869, 1.76], [15.053, 0.308, 4.672], [8.613, 2.639, 5.25], [11.108, 4.908, 10.401], [12.529, 8.633, 11.137], [10.408, 8.348, 7.659], [7.968, 5.531, 0.472], [13.504, 12.756, 10.061], [10.035, 11.008, 4.518], [9.486, 9.99, 13.349], [4.92, 8.002, 2.3], [9.673, 7.407, 12.134], [11.643, 5.047, 6.174], [3.844, 12.064, 7.947], [5.612, 12.363, 12.684], [9.865, 13.655, 12.327], [4.026, 5.061, 14.419], [15.299, 10.544, 12.759], [8.613, 1.095, 9.293], [0.739, 4.248, 1.642], [3.452, 6.244, 8.087], [6.884, 9.578, 9.952], [0.875, 11.939, 6.188], [0.668, 2.611, 12.882], [15.196, 4.813, 9.583], [1.036, 0.169, 8.859], [1.937, 11.521, 10.922], [2.208, 7.338, 11.49], [11.141, 0.935, 3.391], [14.845, 6.05, 13.583], [7.124, 14.01, 5.852], [7.236, 0.493, 1.843], [5.718, 8.441, 13.939], [7.408, 11.575, 1.161], [4.628, 12.009, 3.944], [4.742, 3.602, 3.243], [3.376, 0.882, 0.365], [1.124, 4.195, 5.493], [5.125, 2.717, 7.161], [14.548, 0.228, 0.539], [1.925, 8.034, 0.497], [11.742, 5.392, 2.422], [9.012, 2.61, 12.781], [15.279, 11.882, 2.108], [1.074, 14.065, 12.977], [4.543, 15.236, 9.771], [9.917, 12.401, 8.313], [13.845, 8.606, 3.911], [12.581, 1.617, 7.633], [13.033, 1.178, 11.577], [3.174, 12.223, 0.211], [3.369, 6.591, 4.179], [6.217, 8.879, 6.526], [12.233, 12.259, 5.641], [12.397, 3.616, 14.584], [3.831, 3.662, 10.972], [6.688, 1.195, 13.202], [11.077, 12.964, 0.822]]}}, "run_times": ["melt and quench on a learned NEP in LAMMPS, and an anneal on PET-MAD-S 1.6, 6 runs (97 to 103 atoms): 766 to 856 s each on 4 vCPUs (Intel Xeon).", "r²SCAN+rVV10 relaxation in VASP, 6 runs (97 to 103 atoms): 1,300 to 5,044 s each on 16 vCPUs (AMD EPYC).", "r²SCAN response to a field in VASP, with no result, 3 runs: 67 to 131 s each on 16 vCPUs (AMD EPYC, Intel Xeon).", "r²SCAN+rVV10 elastic constants in VASP, 6 runs (97 to 103 atoms): 851 to 2,196 s each on 16 vCPUs (AMD EPYC, Intel Xeon).", "HSE06 levels in VASP, 4 runs (97 to 103 atoms): 182 to 224 s each on 16 vCPUs (AMD EPYC, Intel Xeon).", "r²SCAN optical spectrum in VASP, 4 runs (97 to 103 atoms): 500 to 657 s each on 16 vCPUs (AMD EPYC, Intel Xeon).", "r²SCAN response to a field in VASP (97 atoms): 1,538 s on 16 vCPUs (Intel Xeon).", "r²SCAN+rVV10 force constants in VASP (97 atoms): 806 s on 16 vCPUs (AMD EPYC)."]}